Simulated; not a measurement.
{"formula": "BaBiO3", "space_group": "C2/m", "property": "point defect", "of": {"defect": "O vacancy", "site": ["O", "8j", 0.0396, 0.2577, 0.3011]}, "method": {"name": "r²SCAN supercell at one k-point, searched from several starting structures in PBEsol, corrected for its size, and set against HSE06's band edges", "program": "VASP 6.6.1, with our DFT code for the band edges and the permittivity, and pydefect 0.10.1 for the correction", "known_error": "Seven anion vacancies' levels were 0.6 eV from measured ones on average; formation energies were 0.5 eV off for Schottky and Frenkel pairs, nearly all in halides, and a like calculation of neutral oxygen vacancies was 0.8 eV off."}, "caution": "Some of these results are doubtful; see the notes after them.", "values": {"host_band_gap_eV": 0.68, "stable_charges": [2, 1, 0], "further_charges_may_be_stable": true, "transition_levels": [{"charges": "+2/+1", "above_valence_band_eV": 0.67, "below_conduction_band_eV": 0.01, "kind": "shallow donor"}, {"charges": "+1/0", "above_valence_band_eV": 0.68, "below_conduction_band_eV": 0.0, "kind": "shallow donor"}], "formation_energy_with_fermi_level_at_valence_band_top_eV": {"+2": -0.59, "+1": 0.08, "0": 0.76}, "formation_energy_with_fermi_level_in_mid_gap_eV": 0.09, "growth_for_these_energies": {"favours_the_defect": "most", "chemical_potentials_from_elements_at_0_K_eV": {"O": -1.13}, "in_equilibrium_with": ["solid Ba₂Bi₂O₅ from the Materials Project"]}, "opposite_growth": {"chemical_potentials_from_elements_at_0_K_eV": {"O": -1.1}, "in_equilibrium_with": ["O₂ gas at 1000 K and 1 bar"], "adds_to_formation_energy_eV": 0.03}}, "structure": {"cell": {"a": 10.641, "b": 6.15, "c": 6.207, "beta": 125.33}, "sites": [["Ba", "4i", 0.2489, 0, 0.7425], ["Bi", "2a", 0, 0, 0], ["Bi", "2d", 0, 0.5, 0.5], ["O", "4i", 0.2606, 0, 0.1886], ["O", "8j", 0.0396, 0.2577, 0.3011]], "relaxed_in": "r²SCAN", "starting_structure": "a measured one from the Crystallography Open Database"}, "ground_state": {"method": "r²SCAN", "program": "our DFT code", "energy_above_hull_meV_per_atom": 0, "magnetic_order": "none"}, "notes_on_the_results": {"notes": ["Charges from +2 to −2 were calculated, in a supercell of 60 atoms whose images lie 10.6 Å apart. There, at one mean-value k-point, away from Γ, VASP relaxed 16 defect structures with PBEsol, and then, with r²SCAN, the best at each charge that the defect held. A relaxation stops, often at its first step in the second functional, once it is predicted to gain under 4 meV more in the first or 8 meV in the second, and that gain is counted. One that runs out of steps may have up to 50 meV left. The size correction (after Kumagai and Oba) uses a static permittivity of 30 to 40 by axis. Of two sites it is on the one that is lowest at a charge of 0, by 0.02 eV in PBEsol. Its other charges were started only there, and on another site its levels may differ.", "Aligned by the mean electrostatic potential, HSE06's valence-band top lies 0.32 eV below r²SCAN's, and its conduction-band bottom 0.09 eV above r²SCAN's, whose gap is 0.28 eV with the supercell's settings. These values leave out spin–orbit coupling, which narrows the ground state's gap by 0.07 eV. Unless it is said below, a deep level stays put while those edges move, so its depth changes by that edge's shift.", "The level (+2/+1) is shallow: no deeper state of its electron was found by a search that began in PBEsol, and a hydrogen-like model with a calculated band mass of 0.25 free-electron masses binds it by roughly 0.011 eV. The level (+1/0) is shallow: no deeper state of its electron was found by a search that began in PBEsol, and a hydrogen-like model with a calculated band mass of 0.25 free-electron masses binds it by under 0.01 eV.", "At a charge of +2, its 2 nearest Bi (at first 2.13 to 2.30 Å away) move about 0.1 Å inwards.", "No search was made for a distortion that traps its electron on the host's atoms, and one so light is taken to stay free.", "A separate search, for the crystal's doping limits, found this defect lower, with a formation energy at the valence-band top of −1.82 eV at a charge of +4, though perhaps on another site. So a stable charge or a level may be missing or wrong here.", "With the Fermi level at the valence-band top, the formation energy is 2.70 eV at a charge of −2. By these runs that charge is never stable, and in a larger cell the defect may not keep it.", "O₂ is taken as no richer than at 1000 K and 1 bar, and all else is at 0 K. With the Fermi level less than 0.29 eV above the valence-band top its energy is below zero, so it would form until it had pushed the Fermi level back.", "The remaining notes are on the crystal's structure and ground state.", "In r²SCAN, a gap as narrow as this crystal's is often half the real one, or less."]}, "run_times": {"this_property": ["Our DFT code, r²SCAN single point, 2 runs (10 atoms): 8 s (60 k-points) and 32 s (6×6×6 k-mesh) on 4 vCPUs (Intel Xeon).", "Our DFT code, HSE06 single point with band energies (10 atoms, 105 k-points, bands at 7 k-points): 82 s on 16 vCPUs (AMD EPYC).", "Our DFT code, r²SCAN single point with band energies (10 atoms, 5×5×5 k-mesh, bands at 4 k-points): 23 s on 4 vCPUs (Intel Xeon).", "Our DFT code, r²SCAN DFPT Γ-point phonons, permittivity and Born charges with their ground state (10 atoms, 5×5×5 k-mesh, 7×7×7 k-mesh for the density and further k-points of its own for the field's response): 50 s on 16 vCPUs (AMD EPYC).", "pydefect, finite-size charge corrections, 16 runs: 1 to 2 s each on 4 vCPUs (AMD EPYC), summing to 28 s.", "Its runs, timed or not, include those on the perfect crystal, and any on an element, but not those behind its hull of competing phases."]}}